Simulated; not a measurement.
{"formula": "La2Pt6As", "space_group": "C2/m", "property": "orbital make-up of the electronic states", "method": {"name": "r²SCAN, with Löwdin's projections of the states", "program": "our DFT code", "known_error": "In our tests on 61 crystals, our DFT code and VASP agreed within 0.05 eV on a centre and 1 point on a share nine times in ten, but another choice of orbitals often changes a share by 10 to 60% of itself, and typically moves a centre by 0.1 eV, or by 0.3 for an early metal's d and 0.7 for a metal's p."}, "notes": ["Our DFT code projects the states on free atoms' orbitals, made orthogonal by Löwdin's method, and our own script averages over energy, so counts and shares are approximate.", "A shell's centre is the mean energy of the middle 80% of its filled states, over all its element's atoms, and its marks are the means around their 10% and 90% points. Its count includes its share of the bonds, so a formally empty shell has one too.", "Energies are from the Fermi level, and states are counted down to −12 eV, or −17 for La 5d, As 4s and As 4p. A shell may have gaps between its marks, so its centre is a mean and needn't be a level. Weight in a distant band can pull a mark far out, and the centre too.", "Densities of states are of both spins, and are converged to about 5%, except beside narrow peaks and in dips. Those at the Fermi level are averaged over about 0.1 eV, so beside a steep edge they take in its tail.", "The rest of the states lies in shells that aren't named, such as most elements' outer s, or in no orbital, as between the atoms. Most metals' empty p shells aren't projected on, so their neighbours' counts and shares take in part of that weight.", "The d shell of La is wide enough to take in part of the neighbours' states, so its weight in the filled states and at the Fermi level can be too high.", "The f shell of La is empty in the free atom, so its count is mixed in from other states, and its weight in the filled states and at the Fermi level depends much on the projection.", "These states are calculated without spin–orbit coupling, which would split Pt 5d."], "structure": {"cell": {"a": 9.9, "b": 5.684, "c": 6.325, "beta": 103.93}, "sites": [["La", "4i", 0.3622, 0, 0.1545], ["Pt", "4i", 0.119, 0, 0.6911], ["Pt", "8j", 0.1407, 0.2531, 0.3145], ["As", "2a", 0, 0, 0]], "relaxed_in": "r²SCAN", "starting_structure": "a calculated one from the Alexandria database"}, "values": {"filled_shells": {"La 5d": {"electrons_per_atom": 2.1, "centre_eV": -3.54, "lower_mark_eV": -6.7, "upper_mark_eV": -1.0}, "La 4f": {"electrons_per_atom": 0.2, "centre_eV": -2.68, "lower_mark_eV": -5.0, "upper_mark_eV": -0.7}, "Pt 5d": {"electrons_per_atom": 8.9, "centre_eV": -3.44, "lower_mark_eV": -5.5, "upper_mark_eV": -1.5}, "As 4s": {"electrons_per_atom": 1.5, "centre_eV": -12.38, "lower_mark_eV": -13.0, "upper_mark_eV": -4.9}, "As 4p": {"electrons_per_atom": 3.4, "centre_eV": -5.11, "lower_mark_eV": -7.5, "upper_mark_eV": -1.2}}, "states_at_the_fermi_level_per_eV_per_atom": 0.37, "mean_states_per_eV_per_atom_in_ranges_from_the_fermi_level": {"−1.5 to 0 eV": 0.52, "−0.3 to 0 eV": 0.36, "0 to 0.3 eV": 0.45, "0 to 1.5 eV": 0.46}, "shares_at_the_fermi_level_percent": {"Pt 5d": 47, "La 5d": 16, "As 4p": 11, "La 4f": 2, "As 4s": 2, "the rest": 22}, "states_at_the_fermi_level_per_eV_per_atom_of_its_element": {"La 5d": 0.27, "La 4f": 0.038, "Pt 5d": 0.26, "As 4s": 0.056, "As 4p": 0.38}}, "ground_state": {"method": "r²SCAN", "program": "our DFT code", "energy_above_hull_meV_per_atom": 92, "magnetic_order": "none"}, "notes_on_the_results": {"notes": ["Within 1.5 eV of the Fermi level the density of states, per eV and atom and averaged over about 0.1 eV, is highest (1.15) at the lower end of that range. Within 1.5 eV of the Fermi level it is lowest (0.35) at −0.25 eV."]}, "run_times": {"this_property": ["Our DFT code, r²SCAN single point with density of states (9 atoms, 384 k-points, 2,156-point k-mesh for the density of states): 67 s on 16 vCPUs (Intel Xeon)."]}}